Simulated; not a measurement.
{"formula": "Cr2Pd8As", "space_group": "Immm", "property": "Bader charges", "method": {"name": "r²SCAN, with Bader's analysis of the density", "program": "our DFT code", "known_error": "In our tests on over 100 crystals, our DFT code's and VASP's mean charges of an element differed by 0.01 e in the median, and by about 0.3 e at most, in perchlorates, where our DFT code's match a calculation with all the electrons."}, "notes": ["Sites are numbered by element in the order of the structure's list, and are given only where an element's atoms differ by 0.05 e or more.", "A Bader charge is not an oxidation state: in a salt it's usually smaller, and in an alloy it also counts how the atoms share the space.", "Our own script averages the atoms' charges, and gives any maximum of the density on a bond between two like atoms of a non-metal or metalloid to those atoms.", "Electrons between the atoms, as in an electride, count as an atom's unless the density has a maximum there.", "The remaining notes are on the crystal's structure and ground state.", "r²SCAN puts the magnetic metals Cr, Fe and Co too low in energy beside many of their compounds, so one that has been made can seem unstable, most of all where that element is among its competing phases.", "r²SCAN can give a metal moments that are too large, or that the real one lacks, and can choose the wrong order."], "values": {"mean_charges_e": {"Cr": 0.99, "Pd": -0.28, "As": 0.29}, "charges_of_unlike_sites_e": {"Pd1": -0.18, "Pd2": -0.32, "Pd3": -0.31}, "mean_basin_volumes_Å3": {"Cr": 11.0, "Pd": 16.7, "As": 13.4}}, "structure": {"cell": {"a": 4.48, "b": 5.638, "c": 13.397}, "sites": [["Cr", "4i", 0, 0, 0.1889], ["Pd", "4g", 0, 0.2453, 0], ["Pd", "4j", 0.5, 0, 0.3149], ["Pd", "8l", 0, 0.2612, 0.3615], ["As", "2c", 0.5, 0.5, 0]], "relaxed_in": "r²SCAN", "starting_structure": "a calculated one from the Alexandria database"}, "ground_state": {"method": "r²SCAN", "program": "our DFT code", "energy_above_hull_meV_per_atom": 69, "magnetic_order": "antiferromagnetic"}, "run_times": {"this_property": ["Our DFT code, r²SCAN single point with Bader charges (22 atoms, 270 k-points, spin-polarised): 2.5 min on 16 vCPUs (Intel Xeon)."]}}